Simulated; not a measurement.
{"formula": "C14H4N4O2S2", "space_group": "P2_1/c", "property": "Bader charges", "method": {"name": "r²SCAN+rVV10, with Bader's analysis of the density", "program": "our DFT code", "known_error": "In our tests on over 100 crystals, our DFT code's and VASP's mean charges of an element differed by 0.01 e in the median, and by about 0.3 e at most, in perchlorates, where our DFT code's match a calculation with all the electrons."}, "notes": ["Sites are numbered by element in the order of the structure's list, and are given only where an element's atoms differ by 0.05 e or more.", "A Bader charge is not an oxidation state: in a salt it's usually smaller, and in an alloy it also counts how the atoms share the space.", "Our own script averages the atoms' charges, and gives any maximum of the density on a bond between two like atoms of a non-metal or metalloid to those atoms."], "caution": "The crystal's structure or ground state is in some doubt; see the notes after the results.", "structure": {"cell": {"a": 3.691, "b": 9.544, "c": 16.48, "beta": 100.08}, "sites": [["C", "4e", 0.0429, 0.1377, 0.4652], ["C", "4e", 0.0769, 0.229, 0.9286], ["C", "4e", 0.102, 0.7039, 0.6552], ["C", "4e", 0.1601, 0.5361, 0.0837], ["C", "4e", 0.2119, 0.107, 0.5511], ["C", "4e", 0.3073, 0.6906, 0.2022], ["C", "4e", 0.3307, 0.5627, 0.166], ["H", "4e", 0.4406, 0.7122, 0.2651], ["H", "4e", 0.4878, 0.0209, 0.6998], ["O", "4e", 0.393, 0.1942, 0.5952], ["N", "4e", 0.0494, 0.5729, 0.681], ["N", "4e", 0.263, 0.1164, 0.9628], ["S", "4e", 0.2027, 0.5066, 0.3946]], "relaxed_in": "r²SCAN+rVV10", "starting_structure": "a measured one from the Crystallography Open Database"}, "values": {"mean_charges_e": {"C": 0.29, "H": 0.13, "O": -1.15, "N": -1.34, "S": 1.56}, "charges_of_unlike_sites_e": {"C1": -0.01, "C2": 0.54, "C3": 0.52, "C4": -0.05, "C5": 1.03, "C6": -0.01, "C7": 0.0}, "mean_basin_volumes_Å3": {"C": 9.0, "H": 5.9, "O": 17.9, "N": 15.2, "S": 18.4}}, "ground_state": {"method": "r²SCAN+rVV10", "program": "our DFT code", "energy_above_hull_meV_per_atom": 292, "magnetic_order": "none"}, "notes_on_the_results": {"notes": ["The remaining notes are on the crystal's structure and ground state.", "In our tests on crystals of molecules, so narrow a gap in r²SCAN+rVV10 was typically 25 to 40% narrower than HSE06's, which may itself be too narrow."]}, "run_times": {"this_property": ["Our DFT code, r²SCAN+rVV10 single point with Bader charges (52 atoms, 72 k-points): 40 s on 16 vCPUs (AMD EPYC)."]}}